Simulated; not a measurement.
{"formula": "RbMoO(PO4)Cl", "space_group": "P4/nmm", "property": "effective masses", "method": {"name": "r²SCAN+U without spin–orbit coupling or phonons, as the bare bands' conductivity masses, averaged over each edge's carriers at 300 K", "program": "The DFT code and BoltzTraP2 26.3.1"}, "notes": ["A carrier's mass is the harmonic mean over directions.", "The distance to the next band is the least at one k-point, among the states within 0.1 eV of the edge.", "The masses are averaged over magnetic domains.", "The moments are held in their order, which a real crystal may have lost at 300 K. Another order, even of nearly the same energy, can halve or double a heavy mass.", "Values are capped at 50 mₑ. A heavier mass is only rough, and the interpolation's noise can make it far too light.", "These masses can depend strongly on the U, and with the same U two codes differed by a quarter in one of our tests. Real carriers in such a crystal may hop as small polarons, which are left out.", "The remaining notes are on the crystal's structure and ground state.", "The gap in r²SCAN+U may be too narrow, but a U on Mo or W can also open a gap in a crystal that is really a metal.", "r²SCAN+U can choose the wrong magnetic order, or give one to a crystal that really has none.", "A U can give moments to a compound with one d electron that really has none, as it does the metal SrVO₃, and VO₂, whose ions really pair."], "caution": "Some of these results are doubtful; see the notes after them.", "structure": {"origin_choice": 2, "cell": {"a": 6.486, "c": 7.547}, "sites": [["Rb", "2a", 0.75, 0.25, 0], ["Mo", "2c", 0.25, 0.25, 0.4121], ["P", "2b", 0.75, 0.25, 0.5], ["O", "2c", 0.25, 0.25, 0.6321], ["O", "8i", 0.25, 0.5618, 0.3764], ["Cl", "2c", 0.25, 0.25, 0.0649]], "relaxed_in": "r²SCAN+U (U = 2.7 eV on Mo)", "starting_structure": "a calculated one from the Materials Project"}, "values": {"electron_mass_mₑ": 10, "electron_masses_by_direction_mₑ": {"in the ab plane": 7.0, "along c": "over 50"}, "electron_density_of_states_mass_mₑ": 10, "effective_density_of_conduction_states_at_300_K_per_cm3": 8.4e+20, "distance_to_the_next_conduction_band_of_its_spin_eV": 0.0, "hole_mass_mₑ": 6.6, "hole_masses_by_direction_mₑ": {"in the ab plane": 4.4, "along c": "over 50"}, "hole_density_of_states_mass_mₑ": 7.6, "effective_density_of_valence_states_at_300_K_per_cm3": 5.3e+20, "distance_to_the_next_valence_band_of_its_spin_eV": 0.09}, "ground_state": {"method": "r²SCAN+U", "program": "dft", "energy_above_hull_meV_per_atom": 0, "magnetic_order": "antiferromagnetic"}, "notes_on_the_results": {"notes": ["Electrons: 6.95 mₑ in the ab plane and 97 along c, with a harmonic mean of 10.1. Their density-of-states mass, with all bands and valleys, is 10.4 mₑ. At the edge's own wavevector, the next band of its spin lies 0.10 eV higher. Among the states within 0.1 eV of the edge, that vertical distance falls to zero.", "Holes: 4.43 mₑ in the ab plane and over 7300 along c, with a harmonic mean of 6.64. Their density-of-states mass, with all bands and valleys, is 7.63 mₑ. At the edge's own wavevector, the next band of its spin lies 0.34 eV lower. Among the states within 0.1 eV of the edge, that vertical distance falls to about 0.09 eV.", "The magnetic cell is twice as large as the crystal's primitive cell. That folds the bands, so the next band can be the same one, brought from another wavevector."], "on_the_method": {"known_error": "We have no test on magnets or on bands as narrow as its electrons' and holes', whose masses depend strongly on the functional and the U, and whose real carriers often hop as small polarons."}}, "run_times": {"this_property": ["r²SCAN+U single point with band energies, 6 runs (36 atoms, 4×4×4 k-mesh, spin-polarised): from 20 s (bands at 2 k-points) to 2.2 min (bands at 320 k-points) on 16 vCPUs (AMD EPYC), summing to 7.9 min.", "BoltzTraP2, band interpolation and Boltzmann transport (36 atoms, 12 bands, 318 irreducible k-points): 6 s on 4 vCPUs (AMD EPYC).", "Together these used 2.1 vCPU-hours."]}}